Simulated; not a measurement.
{"formula": "HgCo(SCN)4", "space_group": "I-4", "property": "refractive index and optical absorption", "method": {"name": "r²SCAN by independent particles, moved to HSE06's gap, without excitons, local fields, phonons or spin–orbit coupling", "program": "dft", "known_error": "We have no test on magnets, and in our tests on 54 other crystals with direct gaps over 1.2 eV, it missed the refractive index measured below the gap by 3% on average."}, "notes": ["In a magnet one shift for all transitions is crude, and those within an ion's own shell, which colour many such crystals, are missing. If p, d or f levels of Hg form a band edge, spin–orbit coupling mixes them, which can brighten a weak or forbidden transition, though not one that parity forbids.", "HSE06 can open a false gap in a magnetic chalcogenide, pnictide or intermetallic compound of V, Cr, Fe, Co or Ni that is really a metal, or make a real gap far too wide: in one of our tests three times the measured one.", "The onsets share the error of HSE06's gap. In our tests on 44 magnetic insulators of 3d metals, HSE06 missed the measured gap, mostly an edge of absorption, by 0.7 eV on average, and was usually too wide.", "Coordinates of k are in the reciprocal axes of the conventional cell.", "The remaining notes are on the crystal's structure and ground state.", "r²SCAN can choose the wrong magnetic order, or give one to a crystal that really has none."], "caution": "The crystal's structure or ground state is in some doubt; see the notes after the results.", "values": {"refractive_index_at_long_wavelengths": 1.97, "electronic_permittivity": 3.89, "refractive_index_at_589_nm": 2.06, "refractive_index_at_589_nm_by_polarisation": {"across c": 2.13, "along c": 1.9}, "birefringence_at_long_wavelengths": 0.19, "birefringence_at_589_nm": 0.232, "abbe_number": 15, "onset_of_direct_absorption_at_1_per_μm_eV": 3.52, "onset_above_band_gap_eV": 0.19, "onset_of_direct_absorption_at_10_per_μm_eV": 3.55, "direct_absorption_at_589_nm_per_μm": 0, "efficiency_of_an_ideal_solar_cell_0.5_μm_thick_by_direct_absorption_percent": 1.1}, "structure": {"cell": {"a": 11.1, "c": 4.589}, "sites": [["Hg", "2a", 0, 0, 0], ["Co", "2c", 0, 0.5, 0.25], ["C", "8g", 0.0742, 0.2777, 0.8883], ["N", "8g", 0.0451, 0.3632, 0.0183], ["S", "8g", 0.1179, 0.16, 0.7018]], "relaxed_in": "r²SCAN", "starting_structure": "a calculated one from the Materials Project"}, "ground_state": {"method": "r²SCAN", "program": "dft", "energy_above_hull_meV_per_atom": 293, "magnetic_order": "ferromagnetic", "kind_of_order_is_decided_in_this_method": false}, "notes_on_the_results": {"notes": ["Every transition is moved up by 1.57 eV, which makes the least direct gap 3.52 eV, as in HSE06. The band gap in HSE06 is 3.33 eV, and without phonons nothing is absorbed between the two.", "The transition across r²SCAN's least direct gap, at a point near k = (0.5, 0.5, 0.23), is weak: its Kane energy 2|p|²/m is 0.38 eV, as a mean over polarisations (0.57 across c and 0.00 along c). The first transition at that point whose mean Kane energy is 1 eV or more lies 1.58 eV higher. But absorption is strong just above that gap, so the transition across the least direct gap doesn't describe the edge.", "The polarisations' onsets lie close together: their spread, from where one reaches 1 per μm to where all do, is 0.03 eV.", "Up to 11 eV, the mean ε₂, smoothed by 0.1 eV, has peaks of 2.2 at 3.7 eV, 4.9 at 5.2 eV, 6.8 at 7.7 eV and 2.1 at 10.1 eV.", "The remaining notes are on the crystal's structure and ground state.", "The magnetic order is undecided, since the lowest states are too close to rank with confidence.", "The gap depends on the order: in r²SCAN and on the same k-points, another state, with opposed spins and no net moment, has a gap that is 0.13 eV wider.", "Without a U, the gap in r²SCAN of a compound with moments on an open d shell can be several times too narrow."]}, "run_times": {"this_property": ["HSE06 single point with band energies (14 atoms, 24 k-points, bands at 3 k-points, spin-polarised): 42 s on 16 vCPUs (AMD EPYC).", "r²SCAN single point with independent-particle optics (14 atoms, 192 k-points, 110 bands, k·p interpolation between the k-points, spin-polarised): 54 s on 16 vCPUs (AMD EPYC).", "r²SCAN single point with independent-particle optics (14 atoms, 192 k-points, 1 k-point for the optics, 28 empty bands, spin-polarised): 41 s on 16 vCPUs (AMD EPYC).", "Together these used 37 vCPU-minutes."]}}